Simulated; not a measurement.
{"formula": "Cu2GaAlO2(AsO4)2", "space_group": "P2_1", "property": "magnetic ground state among collinear orders", "method": {"name": "r²SCAN+U (U = 3 eV on Cu)", "program": "dft", "known_error": "It can choose the wrong order, or give one to a crystal that really has none, and on three antiferromagnets of divalent Cu in our tests, r²SCAN with a U made the strongest coupling 1.3 to 1.9 times the measured one. Its competing phases and elements may have used any of our builds. Put on one zero, their energies agreed within 0.13 meV per atom in nine of ten, but about one magnetic run in fifty ended in another state."}, "notes": ["The moments are spins alone, and a site's is that within a sphere whose radius is about 0.4 of its atom's shortest bond.", "A label such as Cu1 counts that element's sites, in the structure's order.", "In our tests on ten oxides and oxychlorides of divalent Cu, the gap in r²SCAN with a U missed measured ones by 0.4 eV on average, and was from 1.0 too narrow to 0.4 too wide."], "caution": "Some of these results are doubtful; see the notes after them.", "values": {"magnetic_order": "antiferromagnetic", "kind_of_order_is_decided_in_this_method": true, "net_moment_μB_per_formula_unit": 0.0, "site_moments_μB": {"Cu1": [0.74, -0.74], "Cu2": [0.74, -0.74], "O1": [0.05, -0.05], "O5": [0.05, -0.05], "O6": [0.05, -0.05], "O10": [0.05, -0.05]}, "list_of_orders": [{"order": "the ground state's order (spins opposed in all of the Cu1–Cu2 pairs at 3.04 Å and none at 3.64 Å)", "energy_meV_per_magnetic_atom": -12.1}, {"order": "spins opposed in all of the Cu1–Cu2 pairs at 3.04 Å, half at 3.64 Å and all of the Cu1–Cu1 pairs at 5.50 Å", "energy_meV_per_magnetic_atom": -12.1}, {"order": "spins opposed in all of the Cu1–Cu2 pairs at 3.04 Å, half at 3.64 Å and none of the Cu1–Cu1 pairs at 5.50 Å", "energy_meV_per_magnetic_atom": -12.1}, {"order": "parallel spins", "energy_meV_per_magnetic_atom": 0}]}, "structure": {"cell": {"a": 5.681, "b": 10.254, "c": 7.366, "beta": 100.21}, "sites": [["Cu", "2a", 0.1614, 0, 0.4639], ["Cu", "2a", 0.3393, 0.28, 0.5402], ["Ga", "2a", 0.1872, 0.8176, 0.1428], ["Al", "2a", 0.3114, 0.4647, 0.8558], ["As", "2a", 0.1722, 0.75, 0.7217], ["As", "2a", 0.3237, 0.5289, 0.2737], ["O", "2a", 0.0174, 0.4223, 0.7605], ["O", "2a", 0.0923, 0.1802, 0.3788], ["O", "2a", 0.1191, 0.8479, 0.8928], ["O", "2a", 0.1249, 0.6469, 0.1942], ["O", "2a", 0.2073, 0.4447, 0.4324], ["O", "2a", 0.2939, 0.8327, 0.5639], ["O", "2a", 0.361, 0.6298, 0.8078], ["O", "2a", 0.3746, 0.4375, 0.0956], ["O", "2a", 0.4114, 0.0992, 0.6273], ["O", "2a", 0.4931, 0.8639, 0.2378]], "relaxed_in": "r²SCAN+U (U = 3 eV on Cu)", "starting_structure": "a calculated one from the Materials Project"}, "ground_state": {"method": "r²SCAN+U", "program": "dft", "energy_above_hull_meV_per_atom": 0}, "notes_on_the_results": {"notes": ["By their coarse meshes of k-points, the list's energies can be several meV off.", "Spins are opposed in all of the Cu1–Cu2 pairs at 3.06 Å and in none at 3.63 Å. The spins form alternating (120) layers, 1.2 to 2.6 Å apart.", "This is the lowest state found from 19 collinear starts. The list's distances and energies, per Cu, are from rougher runs with fewer k-points, on the structure relaxed from parallel spins. With the two compared states relaxed and with the full k-points, this state lies 12.9 meV per Cu below parallel spins. The list leaves out further states, from −11.9 up.", "The electrons with a U may settle in several states, and this is the lowest that a search found in this cell."]}}